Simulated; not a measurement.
{"formula": "Ca4Mn3AlO10", "space_group": "Pm", "property": "orbital make-up of the electronic states", "method": {"name": "r²SCAN+U (U = 1.7 eV on Mn), with Löwdin's projections of the states", "program": "our DFT code", "known_error": "In our tests on eleven compounds of Cr to Ni, VASP's U, which acts on other orbitals than our DFT code's, gave the d states 1 to 9 points more of the valence edge, in one made the lowest empty state another band's, and moved the d states' centre up by up to 0.4 eV and the anion's p down by up to 0.6 in the five where those were compared, while another choice of orbitals often changes a share by 10 to 60% of itself."}, "notes": ["Our DFT code projects the states on free atoms' orbitals, made orthogonal by Löwdin's method, and our own script averages over energy, so counts and shares are approximate.", "A shell's centre is the mean energy of the middle 80% of its filled states, over all its element's atoms, and its marks are the means around their 10% and 90% points. Its count includes its share of the bonds, so a formally empty shell has one too.", "What a shell has below the lowest energy that is counted, as in the 2s bands of N, O and F, is left out, so its count can be short.", "Energies are from the valence-band top, and states are counted down to −12 eV. A shell may have gaps between its marks, so its centre is a mean and needn't be a level. Weight in a distant band can pull a mark far out, and the centre too.", "The U lowers the filled states of the shell that it acts on and raises the empty ones, so these figures depend on its size.", "The shares of the highest filled and the lowest empty state are means over any states that are degenerate with them. Those within 0.3 eV can differ, since a flatter band nearby can outweigh that state.", "The rest of the states lies in shells that aren't named, such as most elements' outer s, or in no orbital, as between the atoms. Most metals' empty p shells aren't projected on, so their neighbours' counts and shares take in part of that weight.", "The empty d shell of Ca is projected on for the shares, and not for the counts.", "The d shell of Ca is wide enough to take in part of the neighbours' states, so its weight in the filled states can be too high.", "The remaining notes are on the crystal's structure and ground state.", "In our tests on oxides, the gap in r²SCAN with a U missed measured ones by 0.5 eV on average, and was about as often too wide as too narrow.", "r²SCAN+U can choose the wrong magnetic order, or give one to a crystal that really has none."], "caution": "The crystal's structure or ground state is in some doubt; see the notes after the results.", "structure": {"cell": {"a": 7.429, "b": 7.506, "c": 7.768, "beta": 92.02}, "sites": [["Ca", "2c", 0, 0.2299, 0], ["Ca", "2c", 0.0445, 0.2369, 0.4438], ["Ca", "2c", 0.5265, 0.2323, 0.5006], ["Ca", "2c", 0.5318, 0.2365, 0.9606], ["Mn", "1a", 0.2897, 0, 0.2351], ["Mn", "1a", 0.284, 0, 0.737], ["Mn", "1a", 0.7662, 0, 0.2352], ["Mn", "1a", 0.7837, 0, 0.7386], ["Mn", "1b", 0.2754, 0.5, 0.1903], ["Mn", "1b", 0.7474, 0.5, 0.241], ["Al", "1b", 0.223, 0.5, 0.7453], ["Al", "1b", 0.8065, 0.5, 0.6832], ["O", "1a", 0.0287, 0, 0.2116], ["O", "1a", 0.0352, 0, 0.7715], ["O", "1a", 0.2668, 0, 0.4836], ["O", "1a", 0.3256, 0, -0.0073], ["O", "1a", 0.5353, 0, 0.7121], ["O", "1a", 0.7457, 0, -0.0083], ["O", "1a", 0.7883, 0, 0.4852], ["O", "1b", 0.0176, 0.5, 0.259], ["O", "1b", 0.028, 0.5, 0.6092], ["O", "1b", 0.1477, 0.5, 0.9548], ["O", "1b", 0.5161, 0.5, 0.1092], ["O", "1b", 0.6671, 0.5, 0.4932], ["O", "2c", 0.3051, 0.2553, 0.2606], ["O", "2c", 0.33, 0.2969, 0.7116], ["O", "2c", 0.7502, 0.2505, 0.2306], ["O", "2c", 0.7729, 0.2979, 0.7889]], "relaxed_in": "r²SCAN+U (U = 1.7 eV on Mn)", "starting_structure": "a calculated one from the Materials Project"}, "values": {"filled_shells": {"Mn 3d": {"electrons_per_atom": 4.9, "centre_eV": -3.86, "lower_mark_eV": -5.8, "upper_mark_eV": -1.1}, "Al 3p": {"electrons_per_atom": 0.7, "centre_eV": -3.87, "lower_mark_eV": -5.2, "upper_mark_eV": -2.2}, "O 2p": {"electrons_per_atom": 5.2, "centre_eV": -3.09, "lower_mark_eV": -5.4, "upper_mark_eV": -1.3}}, "shares_within_0.3_eV_of_the_valence_band_top_percent": {"O 2p": 56, "Mn 3d": 37, "Ca 3d": 1, "the rest": 6}, "shares_within_0.3_eV_of_the_conduction_band_bottom_percent": {"Mn 3d": 66, "O 2p": 22, "Ca 3d": 2, "the rest": 10}, "shares_of_the_highest_filled_state_percent": {"O 2p": 59, "Mn 3d": 36, "the rest": 4}, "shares_of_the_lowest_empty_state_percent": {"Mn 3d": 70, "O 2p": 18, "Ca 3d": 2, "the rest": 10}, "other_spins_edge_below_the_valence_band_top_eV": 0.12, "other_spins_edge_above_the_conduction_band_bottom_eV": 0.22, "top_and_bottom_have_opposite_spins": false}, "ground_state": {"method": "r²SCAN+U", "program": "our DFT code", "energy_above_hull_meV_per_atom": 68, "magnetic_order": "ferrimagnetic"}, "notes_on_the_results": {"notes": ["The remaining notes are on the crystal's structure and ground state.", "In rougher runs, whose k-points may differ, another magnetic order lies only 1.9 meV per Mn above the one that is given, and has a gap in r²SCAN+U that is about 0.3 eV wider.", "The electrons with a U may settle in several states, and this is the lowest that a search found in this cell."]}, "run_times": {"this_property": ["Our DFT code, r²SCAN+U single point with density of states, 2 runs (36 atoms, 4×4×4 k-mesh, 448-point k-mesh for the density of states, spin-polarised): 15 to 17 min each on 16 vCPUs (AMD EPYC).", "Of these, the runs added for the analysis of the shells (methods run: r²SCAN+U) used 4.4 vCPU-hours.", "Of these, the runs added for the analysis of the band edges (methods run: r²SCAN+U) used 3.9 vCPU-hours.", "A calculation may also rest on runs that weren't added for it."]}}